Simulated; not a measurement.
{"formula": "Cd3BeTe4", "space_group": "P-43m", "property": "point defect", "of": {"defect": "Li on Be's site"}, "method": {"name": "DD-RSH-CAM supercell at one k-point, with the atoms held where r²SCAN+rVV10 left them after a search in PBEsol, and corrected for its size", "program": "VASP 6.6.1, with our DFT code for the band gap and the permittivities, and pydefect 0.10.1 for the correction", "known_error": "Four deep acceptors' levels were 0.4 to 1.2 eV deeper than measured."}, "notes": ["Charges from +1 to −1 were calculated, in a supercell of 48 atoms whose images lie 10.9 Å apart. There, at one mean-value k-point, away from Γ, VASP relaxed nine defect structures with PBEsol, and then, with r²SCAN+rVV10, the best at each charge that the defect held. A relaxation stops, often at its first step in the second functional, once it is predicted to gain under 4 meV more in the first or 8 meV in the second, and that gain is counted. One that runs out of steps may have up to 50 meV left. The size correction (after Kumagai and Oba) uses a static permittivity of 10.2.", "Only the nearest neighbours are listed, so longer bonds may be left out.", "A shallow level's depth isn't the hybrid's own, since the model takes its mass and permittivity from the study in r²SCAN.", "The remaining notes are on the crystal's structure and ground state.", "The gap in r²SCAN+rVV10 is typically 20 to 30% too narrow, by our tests.", "With spin–orbit coupling a gap in r²SCAN+rVV10 is usually too narrow, so it needn't be nearer the real one than the gap without."], "caution": "Some of these results are doubtful; see the notes after them.", "structure": {"cell": {"a": 6.294}, "sites": [["Cd", "3c", 0, 0.5, 0.5], ["Be", "1a", 0, 0, 0], ["Te", "4e", 0.2278, 0.2278, 0.2278]], "relaxed_in": "r²SCAN+rVV10", "starting_structure": "a calculated one, made by putting other elements into a structure from the Materials Project or the Crystallography Open Database and relaxing it with the learned potential PET-OMat"}, "values": {"host_band_gap_eV": 2.45, "stable_charges": [0, -1], "transition_levels": [{"charges": "0/-1", "above_valence_band_eV": 0.13, "below_conduction_band_eV": 2.32, "kind": "shallow acceptor"}]}, "ground_state": {"method": "r²SCAN+rVV10", "program": "our DFT code", "energy_above_hull_meV_per_atom": 30, "magnetic_order": "none"}, "notes_on_the_results": {"notes": ["VASP then ran DD-RSH-CAM on three of the defect's structures and on the perfect cell, with the atoms held. Those are the states that were stable in r²SCAN or might become so, and the hybrid hasn't tested any other charge. The valence-band top is the perfect cell's highest level, moved by r²SCAN's step from its k-point to the true top, and the gap of 2.5 eV is DD-RSH-CAM's by our DFT code. These values leave out spin–orbit coupling, which narrows the ground state's gap by 0.26 eV. DD-RSH-CAM's share of exact exchange falls from 100% at short range to 14% at long range, which is the inverse of the crystal's electronic permittivity, and is half way between at 0.4 Å.", "As the Fermi level rises through the gap, the defect's charge goes from 0 to −1. (0/−1) is shallow: no deeper state of its hole was found, and a hydrogen-like model with a calculated band mass of 0.98 free-electron masses binds it by roughly 0.13 eV. No positive state was found to be stable in the gap (though +1 misses by only 0.13 eV).", "Counting from the valence-band top, the study from r²SCAN+rVV10's energies, in HSE06's gap of 2.1 eV, has (0/−1) shallow, about 0.13 eV from the valence-band top by a hydrogen-like model.", "At a charge of −1, it has 4 Te at 2.69 to 2.72 Å, where Be had 4 Te at 2.48 Å.", "In DD-RSH-CAM some of the charge is in a band at a charge of 0, so that state is left out.", "These further numbers aren't settled. A state at a charge of 0 isn't counted, since some of the charge is in a band. If it is counted, then by DD-RSH-CAM's own states, at +1, 0 and −1, (0/−1) lies 0.12 eV above the valence-band top. The energy of so spread a hole depends on the cell. At its one k-point, the perfect crystal's highest filled level lies 0.28 eV below the valence-band top, and the hole gains up to 0.22 eV by exchange with itself."]}, "run_times": {"this_property": ["Our DFT code, r²SCAN DFPT permittivity and Born charges with their ground state (8 atoms, 54 k-points, further k-points of its own for the field's response): 75 s on 4 vCPUs (Intel Xeon 6975P-C).", "Our DFT code, RPA@r²SCAN dielectric matrix at one q-point with its ground state (8 atoms, 4 k-points, 1,040 empty bands, 150 eV screening cutoff): 20 s on 16 vCPUs (AMD EPYC).", "Our DFT code, DD-RSH-CAM single point (8 atoms, 54 k-points): 24 s on 16 vCPUs (AMD EPYC).", "Our DFT code, DD-RSH-CAM's screened stand-in single point with band energies (8 atoms, 54 k-points, bands at 2 k-points): 56 s on 16 vCPUs (AMD EPYC).", "Our DFT code, r²SCAN single point, 2 runs (8 atoms): 6 s (54 k-points) and 12 s (256 k-points) on 4 vCPUs (AMD EPYC).", "Our DFT code, r²SCAN single point with band energies, 2 runs (8 atoms, 54 k-points): 6 s (bands at 8 k-points) and 7 s (bands at 19 k-points) on 4 vCPUs (AMD EPYC).", "Our DFT code, HSE06 single point with band energies (8 atoms, 54 k-points, bands at 2 k-points): 37 s on 16 vCPUs (AMD EPYC).", "Our DFT code, r²SCAN single point with band energies (8 atoms, 5×5×5 k-mesh, bands at 4 k-points): 9 s on 4 vCPUs (AMD EPYC).", "Our DFT code, r²SCAN DFPT Γ-point phonons, permittivity and Born charges with their ground state (8 atoms, 54 k-points, 6×6×6 k-mesh for the density and further k-points of its own for the field's response): 1.8 min on 4 vCPUs (AMD EPYC).", "pydefect, finite-size charge corrections, 10 runs: 3 to 4 s each on 4 vCPUs (AMD EPYC), summing to 32 s.", "Its runs, timed or not, include those on the perfect crystal, and the semilocal search for the defect's structures."]}}